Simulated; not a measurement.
{"material": "5 layers of BN, stacked as Ab Ca Ab Ba Ac", "series": ["5 layers of BN: the stacking changes"], "method": "Plane-wave PAW DFT in VASP, with static nuclei and a dipole correction, for a free-standing stack. It's relaxed in r²SCAN+rVV10 at 550 eV and 15×15 k-points, and again in each of rev-vdW-DF2, optB86b-vdW and LDA, on that method's own lattice. The lattice is the lone layer's. HSE06-D3(BJ) gives single points on the r²SCAN+rVV10 structures, at 450 eV and 12×12 k-points. Levels are generalised Kohn–Sham ones, on the mesh and the lines of symmetry, or for HSE06 on its mesh and at the main method's edges and valleys. Spin–orbit coupling is left out unless it's named, and starts with spin were tried in r²SCAN+rVV10. Each layer's type of structure is assumed, and it may never have been made in that form. The stacking is chosen, and keeps its threefold symmetry. It needn't be the lowest. The FFT grids are set by hand, so that compared runs share them, and VASP warns wherever one is under its accurate size.", "definitions": "A stacking's letters are its planes' sites from the bottom, with capitals for the anions and a space between layers. Two layers are parallel if the sites run the same way from the first plane of each to its second. The binding energy is against the layers alone on the same lattice, per area of one interface, and a spacing is between the facing planes of atoms. The potential's step is the electrostatic potential in the vacuum above less that below, and so is positive where the dipole points up. An electron's vacuum level is that much higher below than above. The polarisation is the dipole per area, which is ε₀ times the step. The moved electrons are those that cross the middle of a gap as the layers are put together.", "known_errors": ["Against measurements, r²SCAN+rVV10's mean absolute error, as a share of their mean, is 16% for the steps of BN's and four dichalcogenides' parallel stacks of 2 to 6 layers (chiefly Wang et al., arXiv:2108.07659, and Cao et al., arXiv:2407.20303; 14 values, mostly too low; 18% in changes between like cases, with 13 of 16 the right way; mark met); 0.3% for hexagonal layers' lattice constants, against their bulk crystals' (11 values, mostly too high; 2.2% in changes between like cases, with 53 of 53 the right way; mark met); 1.6% for the distances between layers' middles, against their bulk crystals' (13 values, mostly too high; 3.4% in changes between like cases, with 67 of 67 the right way; mark met). The marks are our own, and were set beforehand.", "r²SCAN+rVV10's steps are 10% off measured ones in bilayers and 20% in thicker stacks, for BN and dichalcogenides. It puts MoS₂'s above those of WS₂, MoSe₂ and WSe₂, where the one study of all four puts it lowest.", "The LDA has no long-range dispersion. Its binding energies in an early sample of bilayers differ from r²SCAN+rVV10's by 34% (144 cases, mostly below, and 50% at worst).", "Band edges and gaps weren't checked against measurements. These methods' gaps, HSE06's included, are usually under a free layer's quasiparticle gap."], "layers": [{"layer": "BN", "structure": "a flat honeycomb", "r²SCAN+rVV10": {"own_lattice_constant_A": 2.498, "strain_percent": 0.0, "size_of_its_own_step_V": 0.0}}], "each_layer_against_the_one_below": ["parallel", "parallel", "antiparallel", "parallel"], "lattice_constant_A": {"r²SCAN+rVV10": 2.498, "rev-vdW-DF2": 2.509, "optB86b-vdW": 2.51, "LDA": 2.489}, "binding_energy_meV_per_A2": {"r²SCAN+rVV10": 21.49, "LDA": 10.23}, "spacings_from_the_bottom_A": {"r²SCAN+rVV10": [3.275, 3.262, 3.273, 3.275], "rev-vdW-DF2": [3.269, 3.259, 3.275, 3.269], "optB86b-vdW": [3.255, 3.248, 3.263, 3.255], "LDA": [3.224, 3.23, 3.254, 3.223]}, "potential's_step_mV": {"r²SCAN+rVV10": 125.2, "rev-vdW-DF2": 143.1, "optB86b-vdW": 147.5, "LDA": 150.2, "HSE06-D3(BJ)": 118.8}, "methods_agree_on_its_sign": "yes", "polarisation_pC_per_m": {"r²SCAN+rVV10": 1.109, "rev-vdW-DF2": 1.267, "optB86b-vdW": 1.306, "LDA": 1.33, "HSE06-D3(BJ)": 1.052}, "rise_of_the_mean_potential_at_the_atoms_from_each_layer_to_the_next_mV": {"r²SCAN+rVV10": [-90.4, 121.7, 2.8, 91.1], "rev-vdW-DF2": [-103.1, 136.0, 5.2, 105.1], "rev-vdW-DF2 with spin–orbit coupling": [-103.1, 136.0, 5.2, 105.1], "optB86b-vdW": [-112.5, 139.7, 5.9, 114.6], "LDA": [-126.4, 140.6, 7.0, 129.3], "HSE06": [-88.0, 114.0, 3.8, 89.0]}, "electrons_moved_up_across_each_gap_1e12_per_cm2": {"r²SCAN+rVV10": [2.99, -3.28, 0.02, -2.97]}, "gap_eV": {"r²SCAN+rVV10": 4.796, "rev-vdW-DF2": 4.164, "rev-vdW-DF2 with spin–orbit coupling": 4.164, "optB86b-vdW": 4.175, "LDA": 4.035, "HSE06": 5.533}, "valence_and_conduction_edges_against_the_vacuum_above_eV": {"r²SCAN+rVV10": [-5.894, -1.098], "rev-vdW-DF2": [-5.809, -1.645], "rev-vdW-DF2 with spin–orbit coupling": [-5.809, -1.645], "optB86b-vdW": [-5.768, -1.593], "LDA": [-5.883, -1.848], "HSE06": [-6.435, -0.902]}, "their_places": {"r²SCAN+rVV10": ["0.95 of the way from Γ to K, with 14%, 78%, 7%, 1% and 0% on the layers from the bottom", "M, with 3%, 14%, 34%, 36% and 13% on the layers from the bottom"], "rev-vdW-DF2 with spin–orbit coupling": ["0.98 of the way from Γ to K, with 5%, 93%, 2%, 0% and 0% on the layers from the bottom", "M, with 2%, 12%, 33%, 38% and 15% on the layers from the bottom"], "HSE06": ["0.95 of the way from Γ to K, with 16%, 75%, 8%, 1% and 0% on the layers from the bottom", "M, with 3%, 14%, 33%, 37% and 13% on the layers from the bottom"]}, "r²SCAN+rVV10_structure": {"cell_A": [[2.1632, -1.2489, 0.0], [2.1632, 1.2489, 0.0], [0.0, 0.0, 27.0]], "fractional_positions": {"N": "0.0000 0.0000 0.2577; 0.6667 0.6667 0.3790; 0.0000 0.0000 0.4998; 0.3333 0.3333 0.6211; 0.0000 0.0000 0.7424", "B": "0.3333 0.3333 0.2578; 0.0000 0.0000 0.3790; 0.3333 0.3333 0.4999; 0.0000 0.0000 0.6210; 0.6667 0.6667 0.7423"}}, "run_times": ["r²SCAN+rVV10 relaxation in VASP, 3 runs (2 atoms): 38 to 86 s each on 8 vCPUs (AMD EPYC).", "r²SCAN+rVV10 relaxation in VASP (10 atoms): 1,031 s on 16 vCPUs (AMD EPYC).", "r²SCAN+rVV10 single point and bands in VASP (10 atoms): 173 s on 32 vCPUs (Intel Xeon).", "rev-vdW-DF2 relaxation in VASP, 3 runs (2 to 10 atoms): 40 to 504 s each on 8 vCPUs (AMD EPYC, Intel Xeon).", "rev-vdW-DF2 single point and bands in VASP (10 atoms): 129 s on 16 vCPUs (AMD EPYC).", "rev-vdW-DF2 single point and bands with spin–orbit coupling in VASP (10 atoms): 442 s on 32 vCPUs (AMD EPYC).", "optB86b-vdW relaxation in VASP, 3 runs (2 to 10 atoms): 53 to 630 s each on 8 vCPUs (AMD EPYC).", "optB86b-vdW single point and bands in VASP (10 atoms): 93 s on 16 vCPUs (AMD EPYC).", "LDA relaxation in VASP, 3 runs (2 to 10 atoms): 17 to 334 s each on 8 vCPUs (AMD EPYC, Intel Xeon).", "LDA single point and bands in VASP (10 atoms): 72 s on 16 vCPUs (AMD EPYC).", "r²SCAN+rVV10 single points with spin in VASP (10 atoms): 492 s on 16 vCPUs (AMD EPYC).", "r²SCAN+rVV10 single points of the layers, together and alone, in VASP (10 atoms): 358 s on 16 vCPUs (Intel Xeon).", "HSE06-D3(BJ) single point in VASP (10 atoms): 520 s on 32 vCPUs (AMD EPYC)."]}